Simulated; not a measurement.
{"formula": "TiTaNb14", "space_group": "Cmmm", "property": "optical response and colour of a metal", "method": {"name": "r²SCAN", "program": "dft", "known_error": "In our tests on 21 metals, its reflectance near 633 nm missed the measured one by 4 percentage points in the median, but by 19 to 28 in copper, TiN and AuAl₂, and in an earlier test by 38 in VN."}, "notes": ["The spectrum is that of independent particles, without local fields or spin–orbit coupling. The free electrons' damping isn't calculated, but taken as 0.1 eV. The transitions between bands are smeared by 0.1 eV, and their lifetimes, which would smooth peaks and dips, are left out.", "A reflectance is a flat surface's at normal incidence, and the colour is that of its mirror reflection in daylight. They and ε are means over polarisations. The film is free-standing and has that mean ε, and the sunlight is AM1.5G. The sphere is far smaller than the wavelength, and a value for a range is a mean over photon energy.", "The lowest plasmon is taken as the first energy at which ε₁ rises through zero with an ε₂ under 2, or under 5 if that zero is sharp. The strongest peak of energy loss can lie far higher. Over 8 eV ε₁ often grazes zero, so the plasmon can be many eV wide, and another zero could have counted. Its energy hasn't been tested against measurement."], "structure": {"cell": {"a": 6.609, "b": 9.334, "c": 9.314}, "sites": [["Ti", "2a", 0, 0, 0], ["Ta", "2b", 0.5, 0, 0], ["Nb", "2c", 0.5, 0, 0.5], ["Nb", "2d", 0, 0, 0.5], ["Nb", "4e", 0.25, 0.25, 0], ["Nb", "4f", 0.25, 0.25, 0.5], ["Nb", "8n", 0, 0.2486, 0.2449], ["Nb", "8o", 0.2506, 0, 0.2526]], "relaxed_in": "r²SCAN", "starting_structure": "a calculated one from the Alexandria database"}, "values": {"unscreened_plasma_energy_of_free_electrons_eV": 6.53, "least_unscreened_plasma_energy_over_polarisations_eV": 5.68, "polarisation_of_plasmon_and_onset": "along a", "lowest_plasmon_eV": 10.46, "interband_onset_eV": null, "reflectance_percent": {"450 nm": 55, "550 nm": 52, "633 nm": 55, "650 nm": 56}, "permittivity_at_633_nm": {"ε1": -3.5, "ε2": 16}, "interband_ε2": {"0.5 eV": 98, "0.75 eV": 26, "1 eV": 16, "1.25 eV": 15, "1.5 eV": 15, "2 eV": 16, "3 eV": 18, "5 eV": 20}, "plasmonic_quality_−ε1/ε2_at_633_nm": 0.22, "colour_CIELAB": {"L*": 78, "a*": 2, "b*": -2, "C*": 3}, "sunlight_absorbed_by_an_opaque_piece_percent": 30, "daylight_through_a_10_nm_film_percent": 25, "width_of_hyperbolic_range_eV": 0.0, "absorption_of_a_small_sphere_in_water_um2_per_um3": {"400 to 700 nm": 14, "700 to 1350 nm": 4.1}, "mean_interband_ε2_from_800_to_2500_nm": 25}, "ground_state": {"method": "r²SCAN", "program": "dft", "energy_above_hull_meV_per_atom": 8, "magnetic_order": "none"}, "notes_on_the_results": {"notes": ["The free electrons' plasma energy is 6.53 eV (7.4 along a, 6.4 along b and 5.7 along c). The plasmon is given for light polarised along a, where the crystal conducts best. That polarisation's ε₁ first rises through zero at 2.21 eV, but with an ε₂ of 18 that is too damped to count as a plasmon. The lowest zero that is sharp, or has little loss, is the plasmon at 10.46 eV.", "Up to 8 eV, the mean ε₂ of the transitions between bands has local peaks of 21 at 2.7 eV and 25 at 4.7 eV. For light polarised along a, the ε₂ of the transitions between bands is already over 1 at 0.3 eV, the lowest energy that is looked at, so no onset is given. A clear window, in which it stays under 1 just above the plasmon, is looked for only where the plasmon lies under 5 eV.", "Between 0.5 and 5 eV, a small sphere of it in water absorbs with its most prominent peak at 3.71 eV, where its cross-section for each volume is 25 μm² per μm³ and ε is 0.41 + 14i. The sphere's plasmon needs ε₁ near −3.5 and a small ε₂.", "From 2.62 eV to 2.70 eV, ε₁ is negative for one polarisation and positive for another. But to count as hyperbolic it has to be larger in size than ε₂ in both, and no such range is 0.05 eV wide. Within that stretch it comes nearest at 2.65 eV, where ε is 0.29 + 20i along a, −0.39 + 21i along b and −0.35 + 21i along c."]}, "run_times": {"this_property": ["r²SCAN single point with independent-particle optics (16 atoms, 240 k-points, 120-point k-mesh for the optics, 273 bands, k·p interpolation between the k-points): 2.6 min on 16 vCPUs (Intel Xeon)."]}}